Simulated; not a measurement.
{"formula": "CaAl2Si2O7(OH)2·H2O", "space_group": "Cmcm", "property": "relaxed structure and ground state", "method": {"name": "r²SCAN", "program": "VASP 6.6.1", "in_general": "The crystal is relaxed with density functional theory in VASP, a plane-wave PAW code, using r²SCAN, a meta-GGA functional, with spin. DFT starts from a learned potential's guess (PET-MAD or PET-OMat) where that lies near the starting structure, and from the starting structure too where the guess goes far. A few collinear magnetic orders are tried wherever a moment survives, and the relaxation keeps the starting symmetry unless such an order lowers it. All this is at 0 K, for perfectly ordered crystals, without zero-point energy, spin–orbit coupling, a Hubbard U or long-range dispersion forces. VASP gives the energies, forces and stresses, and our own optimiser moves the atoms and the cell, with the stress corrected for the finite cutoff."}, "structure": {"cell": {"a": 5.817, "b": 8.822, "c": 13.129}, "sites": [["Ca", "4c", 0, 0.1655, 0.25], ["Al", "8d", 0.25, 0.25, 0], ["H", "8f", 0, 0.0348, 0.5643], ["H", "8f", 0, 0.1639, 0.688], ["Si", "8f", 0, 0.4827, 0.6326], ["O", "4c", 0, 0.4501, 0.25], ["O", "4c", 0, 0.8966, 0.25], ["O", "8f", 0, 0.1428, 0.5524], ["O", "8f", 0, 0.36, 0.0652], ["O", "16h", 0.2296, 0.3821, 0.6152]], "relaxed_in": "r²SCAN", "starting_structure": "a measured one from the Crystallography Open Database", "before_relaxation": {"space_group": "Cmcm", "cell": {"a": 5.85, "b": 8.79, "c": 13.122}, "sites": [["Ca", "4c", 0, 0.1667, 0.25], ["Al", "8d", 0.25, 0.25, 0], ["H", "8f", 0, 0.0383, 0.561], ["H", "8f", 0, 0.1623, 0.6886], ["Si", "8f", 0, 0.4807, 0.6328], ["O", "4c", 0, 0.4504, 0.25], ["O", "4c", 0, 0.8899, 0.25], ["O", "8f", 0, 0.1382, 0.5477], ["O", "8f", 0, 0.3629, 0.0648], ["O", "16h", 0.2273, 0.3785, 0.617]]}}, "values": {"volume_Å3_per_atom": 8.86, "density_g_per_cm3": 3.1, "formation_energy_eV_per_atom": -2.568, "cohesive_energy_eV_per_atom": 5.52, "band_gap_eV": 6.09, "least_direct_gap_eV": 6.09, "magnetic_order": "none"}, "measured": ["Measured at 295 K: a = 5.850 Å, b = 8.790 Å and c = 13.122 Å (Kolesov et al., European Journal of Mineralogy, 2007; COD 9010839). The relaxed volume is 0.1% smaller. In the measured cell, the relaxed fractional coordinates put every atom within 0.08 Å of its measured place."], "notes_on_the_results": {"notes": ["Relaxed CaAl₂Si₂O₇(OH)₂·H₂O: space group Cmcm, 38 atoms in the primitive cell, 8.86 Å³ per atom, 3.10 g/cm³", "Neighbours: Ca has 8 O (6 at 2.37 to 2.51 and 2 at 2.97 Å) [4 more O at 3.47 to 3.55 Å]. Al has 6 O (2 at 1.87, 2 at 1.91 and 2 at 1.95 Å) [AlO₆ octahedron, angles 80 to 100°]. H1 has 1 O at 0.97 Å, and faces 2 O at 2.18 Å (O–H···O 131°). H2 has 1 O at 0.97 Å, and faces 1 O at 1.79 Å (O–H···O 141°). Si has 4 O (2 at 1.62 and 2 at 1.65 Å) [SiO₄ tetrahedron, angles 102 to 113°]. O1 has 2 Si at 1.65 Å (138° apart) and 1 Ca at 2.51 Å. O2 has 2 H at 0.97 Å (114° apart) and 1 Ca at 2.37 Å. O3 has 1 H at 0.97 Å and 2 Al at 1.87 Å (Al–O–Al 102°). O4 has 1 Si at 1.65 Å, 2 Al at 1.95 Å and 1 Ca at 2.97 Å. O5 has 1 Si at 1.62 Å, 1 Al at 1.91 Å (Si–O–Al 120°) and 1 Ca at 2.41 Å. The shortest Al–Al distance is 2.91 Å, Al–Si 3.06 Å, Si–Si 3.08 Å, Ca–Si 3.46 Å and Ca–Al 3.67 Å.", "Formation energy: −2.568 eV per atom, from fcc Ca (space group Fm-3m), fcc Al (space group Fm-3m), H₂ molecules, Si (space group Fd-3m) and O₂ molecules.", "Magnetism: no moments survive from a start with parallel spins.", "Band gap (r²SCAN): 6.09 eV, direct, at Γ."]}, "run_times": {"this_calculation": ["The learned potential PET-MAD, first guess at the structure, which DFT may not use (38 atoms): 12 s on 4 vCPUs (Intel Xeon).", "VASP, r²SCAN single point (38 atoms, 16 k-points, spin-polarised, light settings): 13 min on 4 vCPUs (AMD EPYC).", "VASP, r²SCAN single point (38 atoms, 64 k-points): 3.4 min on 16 vCPUs (Intel Xeon).", "The learned potential PET-OMat, finite-difference Hessian to precondition DFT's relaxation (38 atoms): 11 s on 4 vCPUs (Intel Xeon).", "VASP, r²SCAN relaxation (38 atoms, 16 k-points, 2 steps): 3.0 min on 16 vCPUs (Intel Xeon).", "VASP, r²SCAN single point with band energies (38 atoms, 30 k-points, bands at 62 k-points): 7.3 min on 16 vCPUs (Intel Xeon).", "Together these used 4.5 vCPU-hours."]}}